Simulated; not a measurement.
{"formula": "CaNiRh", "space_group": "Imma", "property": "magnetic moments under pressure", "method": {"name": "r²SCAN, from cells of slightly less and more volume with the shape and atoms relaxed, at 0 K", "program": "dft", "known_error": "In our tests of r²SCAN on three strongly magnetic metals, the net moment's fall with pressure was within 12% of the measured one in two of them, but three times too small in YFe₂, and in 29 crystals whose d ln m/d ln V was 1 or more, another meta-GGA found no magnetic order in half, and typically differed by a factor of two in the rest."}, "caution": "The crystal's structure or ground state is in some doubt; see the notes after the results.", "values": {"log_moment_slope_with_log_volume": 14.0, "hydrostatic_bulk_modulus_GPa": 114}, "structure": {"cell": {"a": 5.048, "b": 5.333, "c": 7.254}, "sites": [["Ca", "4e", 0, 0.25, 0.6239], ["Ni", "4c", 0.25, 0.25, 0.25], ["Rh", "4a", 0, 0, 0]], "relaxed_in": "r²SCAN", "starting_structure": "a calculated one, made by putting other elements into a structure from the Materials Project or the Crystallography Open Database and relaxing it with the learned potential PET-OMat"}, "ground_state": {"method": "r²SCAN", "program": "dft", "energy_above_hull_meV_per_atom": 12, "magnetic_order": "antiferromagnetic", "kind_of_order_is_decided_in_this_method": false}, "notes_on_the_results": {"notes": ["With 2% less and more volume (steps of 0.02 in ln V), and the shape and atoms relaxed, in the same magnetic order, the pressure changes by +2.38 and −2.16 GPa, which is a bulk modulus of 114 GPa. Each 1% of volume changes a by 0.39%, b by 0.28% and c by 0.33%.", "The integral of the spin density's size, which is 0.14 μB per atom, changes by −29.98% when squeezed and by +26.08% when stretched, so d ln m/d ln V is 14.02.", "The remaining notes are on the crystal's structure and ground state.", "The crystal lies 12 meV per atom above another structure of this formula, one from our own calculations in space group P4_122.", "The magnetic order is undecided, since the lowest states are too close to rank with confidence. Only some starts reach its moments, and DFT often gives such a metal moments that the real one lacks, so this one's may not be real."]}, "run_times": {"this_property": ["r²SCAN relaxation in a fixed cell, 7 runs (12 atoms, 500 k-points, spin-polarised): from 35 s (1 step) to 89 s (3 steps) on 16 vCPUs (AMD EPYC), summing to 6.7 min."]}}